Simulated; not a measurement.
{"formula": "Ir4PdGa5", "space_group": "P4/mmm", "property": "Mössbauer parameters", "of": {"nucleus": "193Ir"}, "method": {"name": "r²SCAN", "program": "dft", "known_error": "These runs use's own PAW data, which differ from the ground state's."}, "notes": ["Spin–orbit coupling is left out, which can move the gradients at and beside Ir. In our tests it moved some heavy elements' by next to nothing, and Bi's in Bi₂Se₃ by over half."], "values": {"sites": {"Ir1": {"isomer_shift_mm_per_s": -0.95, "quadrupole_splitting_mm_per_s": 1.71, "Vzz_1e21_V_per_m2": 11.1, "asymmetry": 0, "Vzz_axis": "along c"}, "Ir2": {"isomer_shift_mm_per_s": -1.04, "quadrupole_splitting_mm_per_s": 2.16, "Vzz_1e21_V_per_m2": 14.0, "asymmetry": 0, "Vzz_axis": "along c"}}, "mean_isomer_shift_mm_per_s": -0.99}, "structure": {"cell": {"a": 2.93, "c": 16.338}, "sites": [["Ir", "2g", 0, 0, 0.2039], ["Ir", "2g", 0, 0, 0.4019], ["Pd", "1a", 0, 0, 0], ["Ga", "1d", 0.5, 0.5, 0.5], ["Ga", "2h", 0.5, 0.5, 0.1056], ["Ga", "2h", 0.5, 0.5, 0.3033]], "relaxed_in": "r²SCAN", "starting_structure": "a calculated one from the Alexandria database"}, "ground_state": {"method": "r²SCAN", "program": "dft", "energy_above_hull_meV_per_atom": 23, "magnetic_order": "none"}, "notes_on_the_results": {"notes": ["The parameters are for atoms at rest. Velocities are for the γ ray of 73 keV. The splitting has the sign of eQVzz, for the ground level's tabulated quadrupole moment Q of +751 mb (Stone, IAEA, INDC(NDS)-0833, 2021). A site's number counts its element's sites in the structure's order.", "By Löwdin's projections in the DFT code, Ir1's d orbitals hold 8.14 electrons, and dxy + dx²−y² − (dxz + dyz)/2 − dz² is −0.10, with z along the axis of Vzz; Ir2's d orbitals hold 8.15 electrons, and dxy + dx²−y² − (dxz + dyz)/2 − dz² is −0.05, with z along the axis of Vzz. These counts move charge from anions to cations, so they compare only between sites with like neighbours, and to about 0.03 electron. A positive imbalance makes Vzz more positive, but uneven p orbitals, which aren't counted, often outweigh it.", "The isomer shift is against Ir metal, from the density at the nucleus by a straight line that is fitted to the measured shifts of 7 sites. So few sites make the known error itself unsure, and five of them are complex ions, which we calculated in salts of our own choice."]}, "run_times": {"this_property": ["r²SCAN single point with electric field gradients (10 atoms, 2,904 k-points): 2.8 min on 4 vCPUs (Intel Xeon).", "r²SCAN single point with electric field gradients on a coarser k-mesh as a check (10 atoms, 1,350 k-points): 61 s on 4 vCPUs (Intel Xeon).", "r²SCAN single point (10 atoms, 676 k-points): 28 s on 4 vCPUs (AMD EPYC).", "Together these used 17 vCPU-minutes."]}}